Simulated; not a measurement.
{"formula": "Pr3GeO5(PO4)", "space_group": "P2_1/c", "property": "electric field gradients and quadrupole couplings", "method": {"name": "r²SCAN", "program": "our DFT code", "known_error": "In our tests on 74 crystals, 83 quadrupole couplings of various elements lay typically 10% from the measured ones, and within 25% four times in five, though small ones can be far off."}, "notes": ["The gradients are for atoms at rest. Vzz is the tensor's principal value of largest size. A coupling is the size of eQVzz/h, for the isotope's tabulated quadrupole moment Q (Stone, IAEA, INDC(NDS)-0833, 2021). A site's number counts its element's sites in the structure's order.", "Any hyperfine field from the 4f moments of Pr is left out.", "The remaining notes are on the crystal's structure and ground state.", "Pr is calculated as trivalent, with its 4f electrons held in the core, so their moment and levels are left out. Its PAW file is pslibrary's, regenerated with an added f projector that was set by agreement with VASP.", "Pr's filled 4f level can really lie above the anions' bands, and narrow the gap greatly.", "The gap in r²SCAN is usually too narrow, unless a real 4f level lies inside it."], "caution": "Some of these results are doubtful; see the notes after them.", "structure": {"cell": {"a": 7.088, "b": 12.533, "c": 9.818, "beta": 116.48}, "sites": [["Pr", "4e", 0.0358, 0.1335, 0.3691], ["Pr", "4e", 0.3625, 0.6105, 0.8749], ["Pr", "4e", 0.3864, 0.1293, 0.1433], ["Ge", "4e", 0.1937, 0.1036, 0.7345], ["P", "4e", 0.2245, 0.665, 0.525], ["O", "4e", -0.0001, 0.1613, 0.1058], ["O", "4e", 0.0623, 0.5748, 0.9145], ["O", "4e", 0.1668, 0.1749, 0.8762], ["O", "4e", 0.2491, 0.746, 0.6526], ["O", "4e", 0.2829, 0.5567, 0.6073], ["O", "4e", 0.291, 0.5264, 0.2785], ["O", "4e", 0.3124, 0.1733, 0.6351], ["O", "4e", 0.3698, 0.0788, 0.3756], ["O", "4e", 0.376, 0.7024, 0.4617]], "relaxed_in": "r²SCAN", "starting_structure": "a measured one from the Crystallography Open Database"}, "values": {"sites": {"Pr1": {"Vzz_1e21_V_per_m2": null}, "Pr2": {"Vzz_1e21_V_per_m2": null}, "Pr3": {"Vzz_1e21_V_per_m2": null}, "Ge": {"Vzz_1e21_V_per_m2": -6.17, "asymmetry": 0.84, "isotope": "73Ge", "quadrupole_coupling_size_MHz": 29.3, "highest_NQR_line_MHz": 4.58}, "P": {"Vzz_1e21_V_per_m2": 1.51, "asymmetry": 0.12}, "O1": {"Vzz_1e21_V_per_m2": 8.53, "asymmetry": 0.17, "Vzz_axis": "towards a neighbouring P", "isotope": "17O", "quadrupole_coupling_size_MHz": 5.28, "highest_NQR_line_MHz": 1.58}, "O2": {"Vzz_1e21_V_per_m2": 6.67, "asymmetry": 0.39, "Vzz_axis": "towards a neighbouring Ge", "isotope": "17O", "quadrupole_coupling_size_MHz": 4.13, "highest_NQR_line_MHz": 1.2}, "O3": {"Vzz_1e21_V_per_m2": 9.53, "asymmetry": 0.28, "Vzz_axis": "towards a neighbouring Ge", "isotope": "17O", "quadrupole_coupling_size_MHz": 5.9, "highest_NQR_line_MHz": 1.74}, "O4": {"Vzz_1e21_V_per_m2": 8.3, "asymmetry": 0.14, "Vzz_axis": "towards a neighbouring P", "isotope": "17O", "quadrupole_coupling_size_MHz": 5.14, "highest_NQR_line_MHz": 1.54}, "O5": {"Vzz_1e21_V_per_m2": 8.45, "asymmetry": 0.2, "Vzz_axis": "towards a neighbouring P", "isotope": "17O", "quadrupole_coupling_size_MHz": 5.23, "highest_NQR_line_MHz": 1.56}, "O6": {"Vzz_1e21_V_per_m2": 8.73, "asymmetry": 0.15, "Vzz_axis": "towards a neighbouring Ge", "isotope": "17O", "quadrupole_coupling_size_MHz": 5.4, "highest_NQR_line_MHz": 1.61}, "O7": {"Vzz_1e21_V_per_m2": 8.19, "asymmetry": 0.19, "Vzz_axis": "towards a neighbouring Ge", "isotope": "17O", "quadrupole_coupling_size_MHz": 5.07, "highest_NQR_line_MHz": 1.51}, "O8": {"Vzz_1e21_V_per_m2": -0.52, "asymmetry": 0.96, "Vzz_axis": "at 29° to its shortest bond (to Pr)", "isotope": "17O", "quadrupole_coupling_size_MHz": 0.324, "highest_NQR_line_MHz": 0.086}, "O9": {"Vzz_1e21_V_per_m2": 8.87, "asymmetry": 0.36, "Vzz_axis": "towards a neighbouring P", "isotope": "17O", "quadrupole_coupling_size_MHz": 5.49, "highest_NQR_line_MHz": 1.61}}}, "ground_state": {"method": "r²SCAN", "program": "our DFT code", "energy_above_hull_meV_per_atom": 0, "magnetic_order_without_4f_moments": "none"}, "notes_on_the_results": {"notes": ["In 10²¹ V/m², Vzz comes out as −10.2 (asymmetry 0.15) at Pr1, −9.99 (asymmetry 0.38) at Pr2 and +15.1 (asymmetry 0.95) at Pr3. That isn't given as a value, since the 4f electrons are frozen as a round shell, which leaves out their own gradient.", "By Löwdin's projections, O3's p orbital along the axis of Vzz holds 1.53 electrons, and the two across it 1.76 each on average; O6's p orbital along the axis of Vzz holds 1.54 electrons, and the two across it 1.76 each on average; O9's p orbital along the axis of Vzz holds 1.55 electrons, and the two across it 1.77 each on average. These counts move charge from anions to cations, so they compare only between sites with like neighbours, and to about 0.03 electron. In our tests such counts followed large changes of a gradient, but not always those of about 10%.", "Where the asymmetry is near 1, Vzz's sign and axis say little."]}, "run_times": {"this_property": ["Our DFT code, r²SCAN single point with electric field gradients (56 atoms, 48 k-points): 39 s on 16 vCPUs (AMD EPYC).", "Our DFT code, r²SCAN single point (56 atoms, 48 k-points): 55 s on 16 vCPUs (AMD EPYC).", "Together these used 25 vCPU-minutes."]}}